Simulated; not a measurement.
{"material": "amorphous Ga₂O₃", "defect": "interstitial K", "method": "These results are calculated by density functional theory, in the hybrid HSE06 unless a key names another functional. The film is modelled by 6 periodic cells, with no surface, which were chosen from 8 for a low energy and a wide gap. First the learned potential PET-MAD-S 1.6 quenched them from the melt at about 50 K/ps, with springs to keep hot anions from pairing. r²SCAN then aged each by keeping whichever of over 100 local disturbances lowered it, and r²SCAN+rVV10 relaxed it to zero stress. Plain r²SCAN then relaxed its atoms once more. Each site is a random hollow of a cell. The film only relaxes about the defect, and isn't melted or annealed with it, so an impurity that was there during growth may be bonded otherwise. The search can move the defect by a bond or more, and to another place at each charge. Our plane-wave PAW DFT code relaxed each charge at fixed volume and spin, first in r²SCAN (500 eV) from distorted starts and from the neighbouring charges' structures, and then in HSE06 (450 eV) from the best of those, at the k-point (¼, ¼, ¼), with Γ too for the band edges. Spin–orbit coupling and zero-point motion are left out. Charged cells have Kumagai and Oba's correction, and vertical levels that of Gake et al., both in our own code, with the film's dielectric constants from perturbation theory in r²SCAN, at Γ in one to three of its cells.", "known_error": "In our tests, mostly on vacancies, H and main-group guests in oxides and nitrides, a site's thermodynamic level in HSE06 moved by 0.05 eV in VASP at the same structures (root mean square), by 0.2 in a cell four times as large, and by 0.2 with 60% more starts, which moved a mean of six sites by 0.1. Most hardly moved, and a few by 1 eV or more. Those starts moved HSE06's vertical levels by 0.4 eV, and formation energies in both HSE06 and r²SCAN by 0.2, apart from two sites in Si₃N₄. Where we compared them, HSE06's gaps of such cells lay from about 1.5 eV under measured ones (SiO₂ and AlN) to about 1 over (Nb₂O₅), so whether a level near an edge is in a real film's gap isn't settled.", "check_against_measurements": "In HSE06, eleven vertical levels in amorphous oxides were 0.9 eV from measured absorption, photoemission and detrapping energies (root mean square), which misses our bar of 0.6, though an absorption also has the attraction that these leave out. The error in a change was 1.2 eV, against 2.1 for predicting none. HSE06's thermodynamic levels in two silicate glasses failed against redox potentials in melts: under 80% of pairs were in order, and changes were worse than predicting none. A melt compensates each charge and these cells don't, and the errors follow the defect's charge, by about 1 eV for each unit.", "definitions": "A level is the Fermi level at which two relaxed charges are equal in energy, whatever barrier lies between them. A vertical level keeps the atoms of its first charge, and has no attraction between electron and hole. Each method's edges are its own highest filled and lowest empty levels of the same cell with nothing added. They can be tail states, and they and the film's own traps can lie on the miscoordinated atoms that a fast quench leaves. U is the level at which a charge gains an electron less that at which it loses one. It is given only at sites where every carrier is on or beside the defect, and the spin on the K changes in both steps with no bond between anions made or broken, so its mean needn't be the difference of the mean levels. A carrier counts as spread if under about half of it lies in a sphere of 15 atoms' volume. So small a cell can't hold a shallow, hydrogen-like state. A state with no unpaired electron is spin-restricted. Each method has its own state of each charge, which is the lowest that it found, except that one with a spread carrier has to be 0.7 eV lower to count, and one with a carrier trapped elsewhere 0.5 eV. Charges that weren't tried can be lower, as the film itself can trap further carriers. A bond is any contact within 0.45 Å of the covalent radii's sum that no third atom bridges at over 80°. Formation energies have the Fermi level at the method's own valence edge, and exchange atoms with bcc K. They leave out what the glass itself gained, where undoing the defect shows a gain. If the K held all the change, its formal valence would be the charge.", "charges_tried": ["+1", "0"], "sites": 6, "levels": [{"charges": "+1/0", "above_valence_edge_in_hse06_ev": {"mean": 4.16, "standard_deviation": 0.14, "sites": 2}, "below_conduction_edge_in_hse06_ev": {"mean": -0.48, "standard_deviation": 0.13, "sites": 2}, "above_valence_edge_by_site_in_hse06_ev": [null, null, null, 4.06, null, 4.26], "above_valence_edge_in_r2scan_ev": {"mean": 3.16, "sites": 1}, "notes_on_hse06": ["At 4 of the 6 sites there is no value, as a carrier is spread over the cell at charge 0.", "At 2 of the 6 sites it lies above the conduction edge, so charge 0 is at best metastable.", "At 2 of the 6 sites a carrier lies mainly on the film's atoms beyond the defect's first neighbours at charge 0, in a trap that the film has anyway or that the defect made."]}], "states_in_hse06": [{"charge": "+1", "sites_where_it_is_the_lowest_of_the_charges_tried_somewhere_in_the_gap": 6, "sites_by_unpaired_electrons": {"0": 6}, "bonds_of_the_added_K": {"O": {"mean_number": 7.2, "mean_length_angstrom": 2.65}}, "formation_energy_in_r2scan_ev": {"mean": -2.78, "standard_deviation": 1.5, "sites": 6}}, {"charge": "0", "sites_by_where_its_carriers_lie": {"some spread over the cell": 4, "some trapped elsewhere in the film": 2}, "sites_where_it_is_the_lowest_of_the_charges_tried_somewhere_in_the_gap": 0, "sites_by_unpaired_electrons": {"1": 2}, "sites_by_element_with_most_spin": {"Ga": 2}, "spin_on_the_added_K_where_the_state_has_unpaired_electrons": {"mean": 0.0, "standard_deviation": 0.0, "sites": 2}, "bonds_of_the_added_K": {"O": {"mean_number": 7.0, "mean_length_angstrom": 2.6}}, "formation_energy_in_r2scan_ev": {"mean": 1.99, "sites": 1}}], "film": {"cells": 6, "atoms_in_a_cell": {"Ga": 42, "O": 63}, "atoms_of_all_its_cells_by_number_of_bonds_in_r2scan": {"Ga": {"4": 111, "5": 120, "6": 21}, "O": {"2": 10, "3": 322, "4": 46}}, "density_in_r2scan_rvv10_g_per_cm3": 5.35, "static_dielectric_constant_in_r2scan": 11.3, "electronic_dielectric_constant_in_r2scan": 3.55, "gap_in_hse06_ev": 3.75, "gap_in_r2scan_ev": 2.55, "cells_found_to_trap_one_hole_stably_with_nothing_added_in_hse06": "6 of 6", "level_of_that_hole_above_valence_edge_in_hse06_ev": {"mean": 0.84, "standard_deviation": 0.19, "sites": 6}, "cells_found_to_trap_one_electron_stably_with_nothing_added_in_hse06": "0 of 6"}, "run_times": ["a batch of r²SCAN relaxations in our DFT code, 44 runs (105 to 106 atoms): 14 to 724 s each on 16 vCPUs (AMD EPYC).", "a batch of r²SCAN single points in our DFT code, 6 runs (105 atoms): 9 to 13 s each on 16 vCPUs (AMD EPYC).", "a batch of HSE06 relaxations in our DFT code, 25 runs (105 to 106 atoms): 79 to 825 s each on 16 vCPUs (AMD EPYC).", "a batch of HSE06 single points in our DFT code, 6 runs (105 atoms): 29 to 35 s each on 16 vCPUs (AMD EPYC)."]}